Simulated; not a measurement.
{"formula": "WMoTe3Se", "space_group": "P3m1", "property": "refractive index and optical absorption", "method": {"name": "r²SCAN with spin–orbit coupling, by independent particles, with the shift that would give HSE06's gap without the coupling, and without excitons, local fields or phonons", "program": "dft", "known_error": "In our tests it missed 15 measured gaps of compounds of Tl, Pb or Bi by 0.4 eV on average, mostly too low, and eight refractive indices were 4% too high."}, "notes": ["Each transition is smeared by 0.1 eV, which limits how well an onset is placed.", "The remaining notes are on the crystal's structure and ground state.", "The ground state's two gaps alone don't show whether spin–orbit coupling has inverted the bands.", "With spin–orbit coupling a gap in r²SCAN+rVV10 is usually too narrow, unless the bands are inverted, so it needn't be nearer the real one than the gap without."], "caution": "The crystal's structure or ground state is in some doubt; see the notes after the results.", "structure": {"cell": {"a": 3.474, "c": 27.92}, "sites": [["W", "1a", 0, 0, 0], ["W", "1b", "1/3", "2/3", 0.2434], ["Mo", "1a", 0, 0, 0.5001], ["Mo", "1b", "1/3", "2/3", 0.7566], ["Te", "1a", 0, 0, 0.1781], ["Te", "1a", 0, 0, 0.3088], ["Te", "1a", 0, 0, 0.6914], ["Te", "1a", 0, 0, 0.8217], ["Te", "1b", "1/3", "2/3", 0.4349], ["Te", "1b", "1/3", "2/3", 0.5653], ["Se", "1b", "1/3", "2/3", 0.0576], ["Se", "1b", "1/3", "2/3", 0.9424]], "relaxed_in": "r²SCAN+rVV10", "starting_structure": "a calculated one from the Alexandria database"}, "values": {"refractive_index_at_long_wavelengths": 3.83, "electronic_permittivity": 14.7, "refractive_index_at_589_nm": 4.36, "refractive_index_at_589_nm_by_polarisation": {"across c": 4.65, "along c": 3.82}, "birefringence_at_long_wavelengths": 0.808, "birefringence_at_589_nm": 0.826, "abbe_number": null, "onset_of_direct_absorption_at_1_per_μm_eV": 1.18, "onset_above_band_gap_eV": 0.78, "onset_of_direct_absorption_at_10_per_μm_eV": 1.66, "direct_absorption_at_589_nm_per_μm": 29, "efficiency_of_an_ideal_solar_cell_0.5_μm_thick_by_direct_absorption_percent": 5.7}, "ground_state": {"method": "r²SCAN+rVV10", "program": "dft", "energy_above_hull_meV_per_atom": 34, "magnetic_order": "none"}, "notes_on_the_results": {"notes": ["Every transition is moved up by 0.25 eV, which without the coupling would make the least direct gap 0.65 eV, as in HSE06. The coupling narrows r²SCAN's least direct gap by 0.25 eV, to 0.15 eV, which the shift makes 0.40 eV. It narrows r²SCAN's band gap by 0.25 eV, and the same change turns the 0.65 eV in HSE06 into 0.40 eV.", "Direct absorption that is under 1 per μm, but can still matter in a thick piece, begins at the least direct gap of 0.40 eV.", "Some polarisation reaches 1 per μm at 1.15 eV, and at 1.60 eV all of them do, a spread of 0.45 eV. By axis, it is first reached at 1.15 eV across c and 1.60 eV along c.", "Up to 7 eV, the mean ε₂, smoothed by 0.1 eV, has peaks of 15 at 2.9 eV and 15 at 4.5 eV.", "Light of 589 nm lies above the direct gap, so the index there is the real part of a complex one, which we haven't tested and which can change fast with the wavelength. The mean index doesn't rise from 656 nm to 486, where it is 4.61 and 4.16, so it has no Abbe number.", "Sunlight (AM1.5G) offers 66.9 mA/cm² above the band gap of 0.40 eV, of which a film 500 nm thick on a mirror, with no reflection at its front, absorbs 42.2. With only the radiative loss of a perfect absorber with that gap, a film's efficiency would be 5.7%. That is as uncertain as the absorption near the edge.", "Without the coupling, by the same functional and shift, absorption would reach 1 per μm at 1.39 eV, which is 0.74 eV above its band gap of 0.65 eV; the spread between polarisations would be 0.34 eV; at 589 nm the absorption would be 29 per μm and the index 4.46; a film's efficiency would be 11.7%.", "Local fields would lower the index and the absorption most for light polarised perpendicular to its layers. In our tests on four layered semiconductors, that index less the one within the layers was 0.2 to 0.6 too high, so a large birefringence may be half the real one, and a small one many times too small or of the wrong sign. The shift exceeds the unshifted direct gap with the coupling, so the strength of the absorption near the edge is uncertain. The coupling could be strong enough here to have inverted the bands, which this crystal's symmetry wouldn't show. If it has, this isn't an ordinary insulator's spectrum.", "The onsets share the error of HSE06's gap. In our tests on 27 semiconductors to which it gave under 1 eV, HSE06 missed the measured gap by 0.2 eV on average.", "The remaining notes are on the crystal's structure and ground state.", "In r²SCAN+rVV10, a gap as narrow as this crystal's is often half the real one, or less."]}, "run_times": {"this_property": ["r²SCAN single point, 2 runs (12 atoms): 11 s (49 k-points) and 22 s (144 k-points) on 4 vCPUs (AMD EPYC).", "r²SCAN single point with band energies (12 atoms, 144 k-points, bands at 61 k-points): 16 s on 16 vCPUs (AMD EPYC).", "r²SCAN single point with band energies (12 atoms, 144 k-points, bands at 5 k-points): 26 s on 4 vCPUs (AMD EPYC).", "HSE06 single point with band energies (12 atoms, 64 k-points, bands at 5 k-points): 78 s on 16 vCPUs (AMD EPYC).", "HSE06 single point (12 atoms, 64 k-points): 43 s on 16 vCPUs (AMD EPYC).", "r²SCAN+SOC single point with band energies (12 atoms, 64 k-points, with a search for the band edges over many further k-points): 17 s on 16 vCPUs (AMD EPYC).", "r²SCAN+SOC ground state and band symmetries (12 atoms, 128 k-points): 2.3 min on 16 vCPUs (AMD EPYC).", "r²SCAN+SOC single point with independent-particle optics (12 atoms, 144 k-points, 3,888-point k-mesh for the optics, 332 bands): 17 min on 16 vCPUs (AMD EPYC).", "r²SCAN single point with independent-particle optics (12 atoms, 144 k-points, 3,888-point k-mesh for the optics, 166 bands): 2.4 min on 16 vCPUs (AMD EPYC).", "r²SCAN single point with independent-particle optics (12 atoms, 144 k-points, 166 bands, k·p interpolation between the k-points): 97 s on 4 vCPUs (AMD EPYC).", "Together these used 6.5 vCPU-hours."]}}